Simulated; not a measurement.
{"formula": "TiNI", "space_group": "Pmmn", "property": "dielectric response", "method": {"name": "r²SCAN perturbation theory for the field, and r²SCAN+rVV10 finite displacements for the vibrations, at 0 K", "program": "dft", "known_error": "In our tests against measurements, in r²SCAN, electronic permittivities were typically 5% off (81 crystals)."}, "caution": "Some of these results are doubtful; see the notes after them.", "structure": {"origin_choice": 2, "cell": {"a": 3.521, "b": 3.928, "c": 9.026}, "sites": [["Ti", "2a", 0.25, 0.25, 0.0777], ["N", "2b", 0.25, 0.75, 0.0342], ["I", "2b", 0.25, 0.75, 0.6796]], "relaxed_in": "r²SCAN+rVV10", "starting_structure": "a measured one from the Crystallography Open Database"}, "values": {"static_permittivity": null, "electronic_permittivity": null, "ionic_permittivity": null, "refractive_index": null, "principal_refractive_indices": null, "birefringence": null, "reflectance_below_the_gap": null, "electronic_polarisability_Å3_per_formula_unit": null, "static_permittivity_tensor": null, "electronic_permittivity_tensor": null, "born_charges_e": null, "infrared_active_frequencies_cm-1": null, "permittivity_that_each_adds": null, "other_optical_frequencies_cm-1": null, "highest_polar_longitudinal_frequency_cm-1": null}, "ground_state": {"method": "r²SCAN+rVV10", "program": "dft", "energy_above_hull_meV_per_atom": 0, "magnetic_order": "none"}, "notes_on_the_results": {"notes": ["The numbers that follow are only as calculated, and are too unsure to count as results. In r²SCAN+rVV10 the gap is only 0.06 eV, under our limit of 0.1 eV, below which the response to a field may not be converged.", "Electronic permittivity ε∞, with the ions held: 14.52 along a, 20.67 along b and 6.09 along c, with a mean of 13.76. Well below the gap and above the vibrations, the mean gives a refractive index of 3.710, and the birefringence is 2.079. Light that passes straight through the layers has indices of 3.810 and 4.547, which differ by 0.737. The least direct gap is only 0.06 eV in r²SCAN+rVV10, whose gaps are usually too narrow, so the electronic permittivity and the figures that grow with it may be too large. In our tests r²SCAN's ε∞ was 7% above measurement in GaAs, but 29% in Cu₂O, whose band edge has d states.", "Born charges in e, as means over directions: Ti +5.78 (principal values +2.05, +7.17 and +8.13), N −4.84 (principal values −7.75, −5.46 and −1.30), I −0.95 (principal values −1.71, −0.75 and −0.38).", "Static permittivity, with the ions free and the cell held: 65.6 along a, 81.5 along b and 6.81 along c, with a mean of 51.3. For a field straight across the layers the static permittivity is 6.81. Of the 37.5 that the ions add to the mean permittivity, 15.9 comes from the vibration at 303 cm⁻¹ (kinetic energy 84% N and 16% Ti), 9.75 from that at 280 cm⁻¹ (87% N and 12% Ti) and 7.27 from that at 108 cm⁻¹ (63% Ti and 32% I). The lowest vibration that adds 0.1 or more is at 74 cm⁻¹ (59% Ti and 32% I), and adds 4.37. The polar vibrations' mean frequency, weighted by what each adds and taken over inverse squares, is 148 cm⁻¹.", "Optical vibrations at Γ, without the longitudinal shift, in cm⁻¹: 53, 72, 74*, 108*, 115, 223, 223*, 242, 280*, 303*, 321, 410, 561*, 594, 626. Those marked * are infrared-active. The lowest optical vibration's kinetic energy is 100% I, and the highest one's 100% N. With the field that a long polar wave brings, the polar vibrations reach 583 cm⁻¹ at most, so the highest frequency is still the 626 of one that isn't polar.", "Spin–orbit coupling closes the gap in r²SCAN+rVV10, so these values, which leave it out, may be far off.", "The remaining notes are on the crystal's structure and ground state.", "In r²SCAN+rVV10, a gap as narrow as this crystal's is often half the real one, or less."]}, "run_times": {"this_property": ["r²SCAN+rVV10 finite-difference Γ-point phonons with their ground state (6 atoms, 294 k-points): 32 s on 16 vCPUs (AMD EPYC).", "r²SCAN DFPT permittivity and Born charges with their ground state (6 atoms, 294 k-points, 7,840-point k-mesh for the density and further k-points of its own for the field's response): 58 s on 16 vCPUs (AMD EPYC).", "Together these used 24 vCPU-minutes."]}}